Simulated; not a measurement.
{"formula": "K2ThSeS2", "space_group": "C2/m", "property": "point defect", "of": {"defect": "interstitial H"}, "method": {"name": "HSE06 supercell at one k-point, with the atoms held where r²SCAN+rVV10 left them after a search in PBEsol, and corrected for its size", "program": "VASP 6.6.1, with our DFT code for the band gap and the permittivities, and pydefect 0.10.1 for the correction", "known_error": "Hydrogen's levels were 0.09 eV from measured ones on average in eight semiconductors, though in wide gaps it came out deep where a shallow state is also seen."}, "notes": ["Charges from +1 to −1 were calculated, in a supercell of 48 atoms whose images lie 11.7 Å apart. There, at one mean-value k-point, away from Γ, VASP relaxed eleven defect structures with PBEsol, and then, with r²SCAN+rVV10, the best at each charge that the defect held. A relaxation stops, often at its first step in the second functional, once it is predicted to gain under 4 meV more in the first or 8 meV in the second, and that gain is counted. One that runs out of steps may have up to 50 meV left. The size correction (after Kumagai and Oba) uses a static permittivity of 7.9 to 12.6 by axis.", "Only its likeliest places were calculated, so a lower one may have been missed. Only the nearest neighbours are listed, so longer bonds may be left out.", "The remaining notes are on the crystal's structure and ground state.", "The gap in r²SCAN+rVV10 is typically 20 to 30% too narrow, by our tests."], "caution": "Some of these results are doubtful; see the notes after them.", "values": {"host_band_gap_eV": 3.66, "stable_charges": [1, -1], "transition_levels": [{"charges": "+1/-1", "above_valence_band_eV": 2.22, "below_conduction_band_eV": 1.45}]}, "structure": {"cell": {"a": 7.461, "b": 12.997, "c": 7.827, "beta": 109.2}, "sites": [["K", "2a", 0, 0, 0], ["K", "2d", 0, 0.5, 0.5], ["K", "4g", 0, 0.3378, 0], ["Th", "4h", 0, 0.1721, 0.5], ["Se", "4i", 0.2124, 0, 0.7196], ["S", "8j", 0.2424, 0.1845, 0.291]], "relaxed_in": "r²SCAN+rVV10", "starting_structure": "a calculated one, made by putting other elements into a structure from the Materials Project or the Crystallography Open Database and relaxing it with the learned potential PET-OMat"}, "ground_state": {"method": "r²SCAN+rVV10", "program": "our DFT code", "energy_above_hull_meV_per_atom": 6, "magnetic_order": "none"}, "notes_on_the_results": {"notes": ["VASP then ran HSE06 on three of the defect's structures and on the perfect cell, with the atoms held. Those are the states that were stable in r²SCAN or might become so, and the hybrid hasn't tested any other charge. The valence-band top is the perfect cell's highest level, moved by r²SCAN's step from its k-point to the true top, and the gap of 3.7 eV is HSE06's by our DFT code. These values leave out spin–orbit coupling, which narrows the ground state's gap by 0.06 eV.", "As the Fermi level rises through the gap, the defect's charge goes from +1 to −1. (+1/−1) lies 2.22 eV above the valence-band top and 1.45 eV below the conduction-band bottom. It takes more than one electron at once (negative U), and there the charge 0 lies 0.74 eV higher.", "Counting from the valence-band top, the study from r²SCAN+rVV10's energies, in the same gap, has (+1/−1) at 2.09 eV.", "At a charge of +1, it has 1 S at 1.35 Å. At a charge of −1, it has 2 Th at 2.22 to 2.25 Å, 2 S at 2.57 Å and 1 K at 2.71 Å.", "Much of the conduction-band bottom lies on Th, whose 5f levels r²SCAN+rVV10 misplaces, so the defect's levels are less sure than usual.", "HSE06 often makes so wide a gap too narrow, by a few tenths of an eV or, in the widest, by over 2 eV, so levels may lie further from one edge or both than is given, and one just inside the true gap may be missed."]}, "run_times": {"this_property": ["Our DFT code, r²SCAN single point, 2 runs (12 atoms): 9 s (3×3×3 k-mesh) and 28 s (108 k-points) on 4 vCPUs (Intel Xeon).", "Our DFT code, r²SCAN single point with band energies (12 atoms, 3×3×3 k-mesh, bands at 69 k-points): 14 s on 16 vCPUs (Intel Xeon).", "Our DFT code, r²SCAN single point with band energies, 2 runs (12 atoms): 16 s (3×3×3 k-mesh, bands at 10 k-points) and 23 s (4×4×4 k-mesh, bands at 4 k-points) on 4 vCPUs (Intel Xeon).", "Our DFT code, HSE06 single point with band energies (12 atoms, 20 k-points, bands at 1 k-point): 59 s on 16 vCPUs (Intel Xeon).", "Our DFT code, r²SCAN DFPT Γ-point phonons, permittivity and Born charges with their ground state (12 atoms, 3×3×3 k-mesh, further k-points of its own for the field's response): 19 s on 16 vCPUs (AMD EPYC).", "pydefect, finite-size charge corrections, 13 runs: 2 to 3 s each on 4 vCPUs, summing to 35 s.", "Its runs, timed or not, include those on the perfect crystal, and the semilocal search for the defect's structures."]}}